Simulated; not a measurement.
{"step": "cyclo[CH(O)CHCHCHCHCH]* → cyclo[CCHCH(O)CHCHCH]* + H*", "face": "Mo(321)", "about": "Part of a network of reactions for the thermal atomic layer deposition of Mo on itself. The slab was cut from the crystal at rev-vdW-DF2's lattice (a = 3.149 Å), and is 8.2 Å thick, with its lowest 45% of atoms held. It has narrow (110) terraces, between close-packed steps. In rev-vdW-DF2's tests of this slab with Cl, CO and an adatom, a finer k-mesh than the energies' moved an energy of adsorption by up to 0.02 eV (0.9%), a wider cell (where the site was the same) by 0.010 eV (0.5%), and more held layers by 0.007 eV (0.4%), where the percentages are of those energies' mean size.", "method": "Plane-wave PAW DFT in our DFT code. rev-vdW-DF2 made the structures and vibrations, from starts that learned potentials proposed, and r²SCAN+rVV10, optB88-vdW and RPBE are single points on those structures. optB88-vdW is close kin to rev-vdW-DF2, so their agreement shows little, and RPBE has no dispersion, so it binds large fragments too weakly. A star marks what is adsorbed. Each fragment is alone in its cell on a clean face, where a film that grows is crowded and rough. Energies are electronic, with no zero-point energy unless they say so. The slab is Mo66, with its lowest 30 atoms held, in a cell of 1.11 nm² by 25 Å, with a dipole correction. Its k-mesh is 2×2 shifted for structures and 3×3 for energies, which are extrapolated from a Gaussian smearing of 0.2 eV. Each energy had a search for lower electronic states. rev-vdW-DF2's also tested for a magnet, and the other methods have spin only where it found one. Wavenumbers are with the slab held still, so by the reduced mass the stretch of a bond to one of its atoms is too low, by up to about half where that atom is much the lighter. Reactants and products are each at their lowest found, and apart, from runs that aren't among those timed here. Atoms count as bonded within 1.22 times the sum of their covalent radii plus 0.1 Å, and hollows of different stacking aren't told apart.", "search": "The learned potential PET-MAD began 18 scans and 40 guesses with the bonds half made, and refined the lowest, which it also tried at 24 other places. Another learned potential climbed from 32 copies of the lowest tops. DFT tried 1 of the lowest paths, and a lower one may exist. Moves between sites and conformers are taken to be faster than the step. One calculator jumped between all these structures, which is the likely cause of any warning on its trajectory's energy.", "known_errors": ["Against 15 barriers of small molecules on Ru, Rh, Ir and NiAl, derived from measurements (three are those of functionals that match molecular beams, one of them RPBE), the mean absolute error was 0.41 eV (46% of the mean size) in rev-vdW-DF2, 0.50 (55%) in r²SCAN+rVV10, 0.35 (39%) in optB88-vdW and 0.16 (18%) in RPBE. On average rev-vdW-DF2 put the 7 from the gas 0.56 eV (77%) too low, the 5 splittings on the surface 0.29 eV (31%) too low and the 3 recombinations 0.28 eV (22%) too high. In rev-vdW-DF2, 29 differences between them of over 0.2 eV (0.87 on average) were 58% off, and 86% had the right sign. So rev-vdW-DF2 missed our pass mark (0.2 eV and 25%, with differences under 50% off and 85% right in sign). RPBE met it. Trends between faces are barely tested. No measured case had a halogen, a precursor or a large ligand, or was on Mo or a silicide.", "A random 162 steps were searched again on PET-MAD alone, about three times as hard and from another seed. In rev-vdW-DF2 its top was over 0.1 eV lower (about 14% of a typical barrier) in 24, and that much higher in 11. Only 10 of the lower ones were converged saddles that lead to the products, and those were at most 0.5 eV lower.", "As a test of the program alone, VASP made r²SCAN+rVV10 single points on the same structures for 1099 steps of smaller fragments without spin. Its barriers differed from our DFT code's by a mean 0.004 eV (0.6% of their mean size), and by at most 0.03."], "outcome": "The top is a saddle that was converged on DFT's forces, with a negative curvature along its mode. DFT relaxations from its two sides gave the structures before and after it. Those could stop at 0.05 eV/Å, so either may be a shelf and no true minimum.", "top_above_the_reactants_eV": {"rev-vdW-DF2": 1.12, "r²SCAN+rVV10": 1.21, "optB88-vdW": 1.24, "RPBE": 1.43, "range": "0.31 eV, 25% of their mean size (0.12 eV without RPBE)"}, "reaction_energy_eV": {"rev-vdW-DF2": -0.06, "r²SCAN+rVV10": -0.12, "optB88-vdW": 0.01, "RPBE": 0.16, "range": "0.28 eV, of values near zero (0.13 eV without RPBE)", "signs": "differ, but only by RPBE's"}, "rates": {"about": "By transition-state theory, at kT/h over the highest in free energy of the top and the two sides, with no tunnelling, diffusion or count of equivalent paths. Where two fragments meet, a constant is per site, and is to be multiplied by both coverages. The adsorbate's atoms vibrate harmonically on a rigid slab, with imaginary modes and those under 50 cm⁻¹ raised to that, which understates the entropy of what is loosely bound.", "°C": [200, 300, 400], "forward": {"rev-vdW-DF2_zero_point_change_to_the_top_eV": -0.18, "rev-vdW-DF2_prefactor_over_the_top_at_300_°C_per_s": "4.9e+12", "log10_rate_constant_per_s": {"rev-vdW-DF2": [2.6, 4.4, 5.7], "r²SCAN+rVV10": [1.7, 3.6, 5.0], "optB88-vdW": [1.3, 3.4, 4.8], "RPBE": [-0.6, 1.7, 3.4], "range": [3.2, 2.7, 2.3], "range_without_RPBE": [1.3, 1.0, 0.9]}}, "backward": {"rev-vdW-DF2_zero_point_change_to_the_top_eV": -0.03, "rev-vdW-DF2_prefactor_over_the_top_at_300_°C_per_s": "5.5e+12", "log10_rate_constant_per_s": {"rev-vdW-DF2": [0.4, 2.6, 4.1], "r²SCAN+rVV10": [-1.2, 1.3, 3.0], "optB88-vdW": [-0.1, 2.2, 3.8], "RPBE": [-0.5, 1.9, 3.5], "range": [1.6, 1.3, 1.1], "range_without_RPBE": [1.6, 1.3, 1.1]}}}, "in_rev-vdW-DF2": {"apart": {"cyclo[CH(O)CHCHCHCHCH]*": "O to 2 Mo; C to 1 Mo (×3); C to 2 Mo (×3)", "H*": "H to 2 Mo", "cyclo[CCHCH(O)CHCHCH]*": "O to 2 Mo; C to 1 Mo (×3); C to 2 Mo (×2); H to 1 Mo; C to 3 Mo"}, "along_the_path": {"before": {"eV_against_the_top_on_the_structures_mesh": -0.58, "parting_C10–H11_Å": 1.1, "bonded": "O to 2 Mo; C to 2 Mo; C to 1 Mo (×4)"}, "top": {"eV_against_the_top_on_the_structures_mesh": 0.0, "parting_C10–H11_Å": 1.61, "bonded": "O to 2 Mo; C to 2 Mo; C to 1 Mo (×3); C to 3 Mo; H to 2 Mo"}, "after": {"eV_against_the_top_on_the_structures_mesh": -0.88, "parting_C10–H11_Å": 3.33, "bonded": "O to 2 Mo; C to 2 Mo; C to 1 Mo (×3); C to 3 Mo; H to 2 Mo"}}, "at_the_top": {"bonds_to_the_slab_Å": {"O1–Mo(s)": [2.1, 2.12], "C4–Mo(s)": [2.45, 2.46], "C6–Mo(s)": [2.32], "C8–Mo(s)": [2.25], "C10–Mo(s)": [2.26, 2.32, 2.33], "H11–Mo(s)": [1.89, 2.0], "C12–Mo(s)": [2.18]}, "own_bonds_Å": {"O1–C2": 1.49, "C2–C4": 1.54, "C4–C6": 1.45, "C6–C8": 1.41, "C8–C10": 1.46, "C2–C12": 1.52, "C10–C12": 1.5}, "bader_charge_e": -2.02, "bader_charges_e": {"O1": -1.05, "C2": 0.42, "C4": -0.28, "C6": -0.13, "C8": -0.16, "C10": -0.5, "C12": -0.22}, "work_function_eV": {"clean": 4.45, "with_it": 4.09}, "d_band_centre_of_the_bonded_atoms_when_clean_eV": -0.18, "largest_move_of_a_slab_atom_Å": 0.28, "wavenumbers_cm-1": "795i 149 167 206 279 355 370 399 424 457 467 507 551 620 669 716 756 784 812 824 842 892 933 992 1048 1085 1147 1165 1230 1236 1251 1283 1331 1405 2847 2897 2945 2988 3066", "structure_Å": "O1 0.00 0.00 1.62; C2 -0.54 -1.30 2.10; H3 -0.68 -1.17 3.19; C4 0.59 -2.31 1.80; H5 1.51 -2.08 2.36; C6 0.29 -3.72 1.77; H7 0.94 -4.47 2.23; C8 -0.95 -4.07 1.19; H9 -1.33 -5.10 1.28; C10 -1.76 -2.98 0.65; H11 -3.08 -3.90 0.52; C12 -1.83 -1.68 1.39; H13 -2.75 -1.49 1.96; Mo(s) -0.85 1.16 0.09; Mo(s) 1.20 -0.73 0.03; Mo(s) 0.25 -3.17 -0.48; Mo(s) -2.77 -3.66 -1.33; Mo(s) -1.82 -1.21 -0.74; Mo(s) -4.89 -4.56 0.00"}}, "run_times": ["a search for a fragment's poses with the learned potential PET-MAD (79 atoms): 1,094 s on 16 vCPUs (Intel Xeon).", "a search for a step's saddles with the learned potential PET-MAD (79 atoms): 1,016 s on 16 vCPUs (Intel Xeon).", "rev-vdW-DF2 search for a saddle and its ends in our DFT code, with the learned potential PET-MAD choosing the steps (79 atoms): 702 s on 16 vCPUs (AMD EPYC).", "rev-vdW-DF2 relaxation of a slab in our DFT code (66 atoms): 29 s on 16 vCPUs (AMD EPYC).", "rev-vdW-DF2 single point on a slab in our DFT code, with a search for lower electronic states, 3 runs (66 to 79 atoms): 16 to 300 s each on 16 vCPUs (AMD EPYC).", "r²SCAN+rVV10 single point on a slab in our DFT code, with a search for lower electronic states, 2 runs (66 to 79 atoms): 117 to 456 s each on 16 vCPUs (AMD EPYC, Intel Xeon).", "optB88-vdW single point on a slab in our DFT code, with a search for lower electronic states, 2 runs (66 to 79 atoms): 36 to 95 s each on 16 vCPUs (AMD EPYC).", "RPBE single point on a slab in our DFT code, with a search for lower electronic states, 2 runs (66 to 79 atoms): 34 to 83 s each on 16 vCPUs (AMD EPYC, Intel Xeon).", "searches for saddles and their ends with a learned potential, and not DFT (79 atoms): 17 s on one shared H100.", "rev-vdW-DF2 force constants of an adsorbate by finite differences in our DFT code, 3 runs (79 atoms): 330 to 2,049 s each on 16 vCPUs (AMD EPYC, Intel Xeon)."]}